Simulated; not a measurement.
{"formula": "MgPd9Sn2", "space_group": "P4/mmm", "property": "electric field gradients and quadrupole couplings", "method": {"name": "r²SCAN", "program": "our DFT code", "known_error": "In our tests on 74 crystals, 83 quadrupole couplings of various elements lay typically 10% from the measured ones, and within 25% four times in five, though small ones can be far off."}, "notes": ["The gradients are for atoms at rest. Vzz is the tensor's principal value of largest size. A coupling is the size of eQVzz/h, for the isotope's tabulated quadrupole moment Q (Stone, IAEA, INDC(NDS)-0833, 2021). A site's number counts its element's sites in the structure's order.", "Spin–orbit coupling is left out, which can move the gradients at and beside Sn. In our tests it moved some heavy elements' by next to nothing, and Bi's in Bi₂Se₃ by over half."], "caution": "Some of these results are doubtful; see the notes after them.", "values": {"sites": {"Mg": {"Vzz_1e21_V_per_m2": 0.17, "asymmetry": 0.0, "Vzz_axis": "along c", "isotope": "25Mg", "quadrupole_coupling_size_MHz": 0.806, "highest_NQR_line_MHz": 0.242}, "Pd1": {"Vzz_1e21_V_per_m2": -3.91, "asymmetry": 0.0, "isotope": "105Pd", "quadrupole_coupling_size_MHz": 62.4, "highest_NQR_line_MHz": 18.7}, "Pd2": {"Vzz_1e21_V_per_m2": -7.87, "asymmetry": 0.12, "isotope": "105Pd", "quadrupole_coupling_size_MHz": 126, "highest_NQR_line_MHz": 37.6}, "Pd3": {"Vzz_1e21_V_per_m2": -6.48, "asymmetry": 0.0, "isotope": "105Pd", "quadrupole_coupling_size_MHz": 103, "highest_NQR_line_MHz": 31.0}, "Pd4": {"Vzz_1e21_V_per_m2": -5.65, "asymmetry": 0.14, "isotope": "105Pd", "quadrupole_coupling_size_MHz": 90.1, "highest_NQR_line_MHz": 26.9}, "Sn": {"Vzz_1e21_V_per_m2": -0.71, "asymmetry": 0.0}}}, "structure": {"cell": {"a": 3.993, "c": 11.86}, "sites": [["Mg", "1a", 0, 0, 0], ["Pd", "1c", 0.5, 0.5, 0], ["Pd", "2e", 0, 0.5, 0.5], ["Pd", "2h", 0.5, 0.5, 0.3328], ["Pd", "4i", 0, 0.5, 0.1644], ["Sn", "2g", 0, 0, 0.3297]], "relaxed_in": "r²SCAN", "starting_structure": "a calculated one from the Alexandria database"}, "ground_state": {"method": "r²SCAN", "program": "our DFT code", "energy_above_hull_meV_per_atom": 11, "magnetic_order": "none"}, "notes_on_the_results": {"notes": ["The gradient at Pd1, Pd2, Pd3 and Pd4 is what is left of large parts that cancel. In our repeats of gradients over 0.3 × 10²¹ V/m² that passed our other checks, our DFT code's and VASP's sizes differed by over a quarter at 3 of 36 sites of Pd and 12 of 55 of Pt.", "At Pd1, Pd2, Pd3, Pd4 and Sn, a coarser mesh of k-points may change the gradient by up to a quarter, or by 0.04 × 10²¹ V/m² where it is small."]}, "run_times": {"this_property": ["Our DFT code, r²SCAN single point with electric field gradients (12 atoms, 968 k-points): 14 s on 16 vCPUs (AMD EPYC).", "Our DFT code, r²SCAN single point with electric field gradients (12 atoms, 486 k-points): 28 s on 4 vCPUs (AMD EPYC).", "Together these used 5.6 vCPU-minutes."]}}